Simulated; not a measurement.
{"what": "The passage of one Y atom through graphene with a divacancy.", "series": ["Metals through graphene with a divacancy (the metal changes)", "Y through openings in graphene (the opening changes)", "Y through sheets with a divacancy (the sheet changes)"], "method": "Plane-wave PAW DFT in our DFT code, with a smooth cutoff about 390 eV, Gaussian smearing of 0.05 eV, a dipole correction and a search for lower electronic states at each minimum and top. Structures, and every value that names no other method, are from r²SCAN+rVV10 on a shifted 2×2 k-mesh, at its own lattice constant. The values of HSE06+rVV10, rev-vdW-DF2, RPBE are single points at those structures, and not their own minima or saddles. HSE06's rVV10 has our DFT code's own fitted damping. RPBE has no dispersion. Each value under energies includes the change that r²SCAN+rVV10 gave on a shifted 4×4 k-mesh. The periodic cell is neutral, with one guest, and the sheet free-standing, with no substrate, metal film or field. Energies are static, with no zero-point or thermal terms, and with collinear spin and no spin–orbit coupling.", "search": "The learned potential PET-MAD-S 1.6 proposed the structures: it dropped the atom on up to ten spots of each face (or of one, where they're alike) and put it at 16 random places in the sheet, all within 2.5 Å of the defect's middle, and relaxed 11 ways through, of which 1 had its minima relaxed in DFT. The minima and tops given here were then relaxed in r²SCAN+rVV10, with every atom free and the cell fixed, the tops by a climbing elastic band. The atom was also dropped into the widest channel in r²SCAN+rVV10 itself. The path is the lowest over all those hops, which may be joined through copies by symmetry. Hops that looked far lower than the highest weren't climbed. No path was tried on which the atom stays behind in place of one of the sheet's, so a lower route may exist. The landings and the path were chosen on the coarser k-mesh. In choosing the deepest minimum, one more within 0.15 eV of the lowest was also compared on the finer one.", "lab_check": "The barriers are unchecked, as we found no measured one for a metal's passage through a known opening. Against related measurements, mostly on supported sheets or bulk crystals, r²SCAN+rVV10 missed two of our marks. Taking a top under the free atom's energy plus 0.3 eV as passable, it gave 4 of 5 reported outcomes (3 of them inferred with DFT's help), but not the only one that was blocked, Au at bilayer silica. For K on graphene it gave a binding 46% (0.46 eV) stronger, and a height just over 7% lower, than those on graphite, against marks of 25% and 7%. It met our marks on 6 bond lengths in graphene's holes (1.2% off on average; 4 are EXAFS fits of N-doped carbon powders) and on adatoms' sites and magnetism (5 of 6 right, but not Co's site).", "known_errors": "The search can miss a lower path or minimum. A second one, with other random starts and twice the effort, moved 5 of 58 random cases' barriers by over 0.1 eV: one down by 0.4 eV (53%), and four up by 8 to 14%. Another learned potential led DFT to a barrier over 0.1 eV lower in 2 of 27 (by 4 to 5%), and to such a deeper minimum in 1 of 28 (by 7% of its binding). Cells about twice as large moved 10 barriers by 0.05 eV on average (1.5% of their mean, but 45% of the smallest), and their binding energies by up to 7%, though the cases that depend most on the k-mesh weren't among them. In 4 cases VASP, on the same structures, differed by up to 0.02 eV in the barrier (at most 8%) and up to 0.13 eV in the binding energy (29% of that one).", "definitions": "A minimum counts if the guest has pulled none of the sheet's atoms from its place and lies within 3.3 Å of the defect's axis, or else only where no other was found. A landing is the lowest such one that an atom dropped from that side relaxed into, which can lie within the sheet, or at which the proposed paths stopped at over 0.5 Å from the middle on that side, if the way from there has the same top. A barrier is the path's top over that landing, so it leaves out the energy to get away again afterwards. The binding energy is the free atom's and the empty sheet's, less that of the deepest minimum that counts, which needn't lie on the path. A height is over the sheet's middle plane, as that lies about the atom. The solid metal is hcp Y.", "empty_sheet": {"cell": "C70", "unstrained_lattice_constant_A": 2.455, "faces_are_alike": true, "widest_straight_channel_radius_to_the_nuclei_A": 1.77, "buckling_A": 0.01, "cell_moment_muB": {"r²SCAN+rVV10": 0.0, "HSE06+rVV10": 0.0, "rev-vdW-DF2": 0.0, "RPBE": 0.0}, "work_function_of_the_upper_face_eV": 4.47, "about": "This is the lowest form that was found from starts near the plain cut. One whose atoms have hopped to other sites could be lower.", "largest_move_as_the_opening_relaxed_A": 0.34}, "free_atom_moment_muB": {"r²SCAN+rVV10": 1.0, "HSE06+rVV10": 1.0, "rev-vdW-DF2": 1.0, "RPBE": 1.0}, "outcome": "In r²SCAN+rVV10 the opening holds the atom 4.0 eV more tightly than the perfect sheet does, so getting away costs more than passing.", "energies": {"barrier_from_above_eV": {"r²SCAN+rVV10": 2.32, "HSE06+rVV10": 2.43, "rev-vdW-DF2": 2.25, "RPBE": 2.16}, "binding_energy_eV": {"r²SCAN+rVV10": 5.79, "HSE06+rVV10": 5.82, "rev-vdW-DF2": 5.21, "RPBE": 4.3}, "top_over_the_free_atom_eV": {"r²SCAN+rVV10": -3.48, "HSE06+rVV10": -3.39, "rev-vdW-DF2": -2.96, "RPBE": -2.14}, "deepest_minimum_over_the_solid_metal_eV": {"r²SCAN+rVV10": -1.46}, "top_over_the_solid_metal_eV": {"r²SCAN+rVV10": 0.86}, "deepest_minimum_over_an_adatom_on_the_perfect_sheet_eV": {"r²SCAN+rVV10": -4.05, "HSE06+rVV10": -4.13, "rev-vdW-DF2": -3.51, "RPBE": -3.35}, "top_over_an_adatom_on_the_perfect_sheet_eV": {"r²SCAN+rVV10": -1.73, "HSE06+rVV10": -1.7, "rev-vdW-DF2": -1.27, "RPBE": -1.19}}, "agreement": {"barrier_from_above": "The 4 functionals span 0.27 eV (12% of r²SCAN+rVV10's value), and agree on the sign.", "binding_energy": "The 4 functionals span 1.52 eV (26% of r²SCAN+rVV10's value), and agree on the sign.", "top_over_the_free_atom": "The 4 functionals span 1.34 eV (39% of r²SCAN+rVV10's value), and agree on the sign."}, "rates": {"about": "log₁₀ of the passages a second of an atom at the upper landing, by Arrhenius's law with an assumed, and not calculated, attempt frequency of 10¹³ per second. It leaves out getting away on the far side, and the atom's leaving by easier ways.", "at_100_C": {"r²SCAN+rVV10": -18.3, "HSE06+rVV10": -19.8, "rev-vdW-DF2": -17.4, "RPBE": -16.2, "spread_in_decades": 3.6}, "at_400_C": {"r²SCAN+rVV10": -4.4, "HSE06+rVV10": -5.2, "rev-vdW-DF2": -3.8, "RPBE": -3.2, "spread_in_decades": 2.0}}, "landing_from_above": {"height_A": 1.4, "nearest_neighbours_A": {"C": [2.25, 2.26, 2.37, 2.38]}, "guest_hirshfeld_moment_muB": 0.1, "guest_bader_charge_e": 1.79, "sheet_bonds_opened": ["C–C from 1.81 to 2.63 Å", "C–C from 1.81 to 2.57 Å"], "largest_move_of_a_sheet_atom_A": 0.68, "cell_moment_muB": {"r²SCAN+rVV10": 1.0, "HSE06+rVV10": 1.0, "rev-vdW-DF2": 1.0, "RPBE": 1.0}, "work_function_of_the_upper_face_eV": 3.45}, "top_of_the_path": {"height_A": -0.0, "nearest_neighbours_A": {"C": [2.14, 2.14, 2.25, 2.25, 2.67, 2.68, 2.74, 2.74]}, "guest_hirshfeld_moment_muB": 0.08, "guest_bader_charge_e": 1.93, "sheet_bonds_opened": ["C–C from 1.81 to 3.38 Å", "C–C from 1.81 to 2.86 Å"], "largest_move_of_a_sheet_atom_A": 1.09, "cell_moment_muB": {"r²SCAN+rVV10": 1.0, "HSE06+rVV10": 1.0, "rev-vdW-DF2": 1.0, "RPBE": 1.0}, "work_function_of_the_upper_face_eV": 4.46, "energy_of_bending_the_sheet_alone_eV": 4.71}, "path": {"about": "From above to below, in r²SCAN+rVV10, without the finer mesh. Energies count from the landing from above, and the images' include the smearing's entropy.", "steps": [{"minimum_eV": 0.0, "height_A": 1.4, "nearest_neighbours_A": {"C": [2.25, 2.26, 2.37, 2.38]}}, {"hop": "climbed", "top_eV": 2.31, "images_height_A": [1.4, 1.36, 1.25, -0.0, -1.14, -1.33, -1.4], "images_eV": [0.0, 0.01, 0.26, 2.31, 0.52, 0.06, 0.02], "images_cell_moment_muB": [1.0, 1.0, 1.0, 1.0, 1.0, 1.0, 1.0]}, {"minimum_eV": 0.0, "height_A": -1.4, "nearest_neighbours_A": {"C": [2.25, 2.26, 2.37, 2.38]}}], "crosses_this_far_from_the_axis_A": 0.2}, "structures": {"about": "Cartesian positions in Å, from r²SCAN+rVV10, of the guest and of 24 of the sheet's atoms about its way.", "cell": [[14.728, 0.0, 0.0], [-7.364, 12.755, 0.0], [0.0, 0.0, 14.0]], "empty": ["C -1.94 2.46 0.00", "C -0.87 1.54 0.00", "C -1.89 3.87 0.00", "C 1.89 -3.87 0.01", "C 0.87 -1.54 0.00", "C 1.94 -2.46 0.00", "C 1.77 0.02 0.00", "C 3.10 -0.45 0.00", "C 0.43 2.20 0.00", "C 1.69 1.48 0.00", "C -0.64 4.52 0.00", "C 0.53 3.72 0.00", "C 3.20 -1.84 0.01", "C 4.29 0.30 0.00", "C 2.95 2.32 0.00", "C -4.29 -0.30 0.00", "C -4.23 -1.71 0.00", "C -2.95 -2.32 0.00", "C -3.10 0.45 0.00", "C -1.77 -0.02 0.00", "C -3.20 1.84 0.00", "C -0.53 -3.72 0.00", "C -1.69 -1.48 0.00", "C -0.43 -2.20 0.00"], "landing_from_above": ["Y -0.10 -0.07 1.60", "C -1.81 2.50 0.31", "C -0.58 1.86 0.53", "C -1.83 3.91 0.10", "C 1.84 -3.90 -0.01", "C 0.59 -1.82 0.16", "C 1.82 -2.48 0.09", "C 1.88 0.40 0.36", "C 3.06 -0.33 0.18", "C 0.61 2.54 0.27", "C 1.86 1.79 0.23", "C -0.61 4.62 0.02", "C 0.62 3.93 0.04", "C 3.06 -1.77 0.11", "C 4.30 0.36 0.06", "C 3.08 2.49 0.05", "C -4.30 -0.36 0.03", "C -4.31 -1.78 -0.05", "C -3.10 -2.51 -0.05", "C -3.06 0.32 0.19", "C -1.87 -0.42 0.26", "C -3.05 1.77 0.24", "C -0.62 -3.92 -0.05", "C -1.88 -1.80 0.08", "C -0.62 -2.51 0.05"], "top_of_the_path": ["Y -0.21 0.12 0.00", "C -1.84 2.50 0.38", "C -0.66 1.98 0.97", "C -1.84 3.92 0.22", "C 1.85 -3.92 -0.25", "C 0.64 -1.88 -0.58", "C 1.85 -2.50 -0.28", "C 1.95 0.38 0.58", "C 3.09 -0.35 0.28", "C 0.60 2.56 0.74", "C 1.88 1.78 0.65", "C -0.61 4.63 0.28", "C 0.63 3.94 0.41", "C 3.06 -1.77 0.00", "C 4.32 0.36 0.25", "C 3.09 2.50 0.41", "C -4.32 -0.36 -0.22", "C -4.32 -1.78 -0.28", "C -3.10 -2.51 -0.41", "C -3.09 0.34 -0.38", "C -2.04 -0.41 -0.97", "C -3.04 1.76 0.00", "C -0.62 -3.93 -0.41", "C -1.92 -1.80 -0.74", "C -0.61 -2.52 -0.65"]}, "run_times": ["relaxation with r²SCAN+rVV10 in our DFT code (2 atoms): 4 s on 8 vCPUs (AMD EPYC).", "starting structures, relaxed by the learned potential PET-MAD-S 1.6 (70 atoms): 71 s on 4 vCPUs (AMD EPYC).", "r²SCAN+rVV10 relaxations in our DFT code, with searches for lower electronic states, 23 runs (70 to 71 atoms): 85 to 1,159 s each on 16 vCPUs (AMD EPYC, Intel Xeon).", "a search for resting places and paths, by the learned potential PET-MAD-S 1.6 (71 atoms): 1,068 s on 8 vCPUs (AMD EPYC).", "r²SCAN+rVV10 climbing elastic band in our DFT code, with a search for lower electronic states at its top (71 atoms): 1,241 s on 16 vCPUs (Intel Xeon).", "single points in our DFT code, with searches for lower electronic states, by r²SCAN+rVV10, rev-vdW-DF2, RPBE, 5 runs (1 to 71 atoms): 76 to 746 s each on 16 vCPUs (AMD EPYC, AMD EPYC 9755, Intel Xeon).", "HSE06+rVV10 single point in our DFT code, started from r²SCAN+rVV10's, with searches for lower electronic states, 4 runs (1 to 71 atoms): 22 to 30 s each on one H200.", "single points in our DFT code, with searches for lower electronic states, by r²SCAN+rVV10 (70 atoms): 146 s on 16 vCPUs (AMD EPYC).", "r²SCAN+rVV10 relaxation of the solid metal in our DFT code (2 atoms): 37 s on 8 vCPUs (AMD EPYC)."]}